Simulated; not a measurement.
{"material": "A free film of polar orthorhombic (Pmn2₁) HfO2 with (110) faces, 5 layers of cations thick, at +1.5% biaxial strain, bare", "series": ["A free film of polar orthorhombic (Pmn2₁) HfO2 with (110) faces, 5 layers of cations thick, bare. What changes is the strain.", "A free film of HfO2 with faces that come from the fluorite cube's {111}, 5 layers of cations thick, at +1.5% biaxial strain, bare. What changes is the phase and its face."], "method": "Plane-wave PAW DFT in VASP 6.6.1, with static nuclei and a 600 eV cutoff, on a neutral periodic film of Hf20O40 with 14 Å of vacuum and a dipole correction. It was cut from the crystal's r²SCAN+rVV10 structure (indexed on a cell of 3.406, 5.131 and 3.787 Å at 90.0°, 90.0° and 90.0°), with a face of 7.338 × 7.338 Å at 63.2°. Energies are on a 1×2 k-mesh that is shifted off Γ. Levels are on a 2×2 one with Γ, which can miss a band's edge, and so are HSE06's energies, as differences from r²SCAN+rVV10's. One-shot HSE06 is HSE06's energy and levels on r²SCAN+rVV10's orbitals, without self-consistency. There is no vibrational energy, substrate or electrode. The learned potential PET-MAD, with an electrostatic term of ours, relaxed 272 arrangements of a face on 1 cut between the layers of cations, with the inside held, and then 29 whole films. It also relaxed 2 starts made from the forms that like films take at another thickness or strain, in a smaller cell or in a like compound. With steps from PET-MAD, r²SCAN+rVV10 relaxed 3 structures, and this is the lowest that keeps the phase. The others ended +0.00 and +0.01 eV from it. No larger cell was searched, and no other phase unless this film or a like one fell into it. Every atom was free, with no symmetry. The other functionals' values are single points on that structure and on its crystal's. By our own marks, a film keeps its phase if at most a twentieth of its middle layers' bonds break, as few are new, and as vectors they lie within 0.35 Å of the crystal's on average. A bond that moves by over 1.2 Å counts as broken.", "known_errors": ["r²SCAN+rVV10's bare surface energies, as means over Wulff shapes, against 17 measured on oxides, nearly all by calorimetry on powders: 28% off on average (our mark is 25%), and 7 are too large in size; the changes between them are 79% off (mark 50%), and 37 of 49 go the right way. This missed our marks. The measurements disagree too: monoclinic ZrO2 has 3.45 J/m² by its heat of solution (Radha et al., 2009), and 1.93 by that of adsorbing water (Drazin and Castro, 2015).", "r²SCAN+rVV10's shifts of the outer atoms, against 18 from diffraction on TiO2, Al2O3, MgO and ZnO: 64% off on average (our mark is 40%), and 12 are too large in size; 16 of 18 have the right sign. This missed our marks.", "The crystals' ionisation energies in HSE06, one-shot or self-consistent, against 9 from photoemission on oxides and GaN: 7% off on average (our mark is 10%), and 3 are too large in size; the changes between them are 71% off (mark 50%), and 24 of 27 go the right way. This missed our marks.", "A search with twice the effort, from another seed, found a lower form, by over 0.02 J/m², in 0 of 40 bare films that keep their phase. The largest gain was 0.00 J/m², or 0% of their mean surface energy.", "The records give the forms so found, but a film with no such start may have missed as much.", "In PBEsol, Quantum ESPRESSO's energies for each area differ from VASP's by 1.1% on average, in 82 of our bare films.", "On average over the 348 of our bare HfO2 films that had both, one-shot HSE06 differs from self-consistent HSE06 by 0.3% in the energy for each area, +0.05 eV (+0.6%) in the ionisation energy and +0.13 eV (+2.5%) in the gap.", "Another code, our DFT code, with its own PAW files, puts the polar, antipolar and tetragonal crystals' r²SCAN+rVV10 energies over the monoclinic's within 2.1 meV per cation of VASP's, and within 3.5%."], "thickness_at_the_crystal's_density_nm": 1.4, "r²SCAN+rVV10_phase": "Of the 56 bonds that its middle has as cut, it has broken 0, and it has made 0 new. As vectors they lie 0.05 Å from the crystal's. The coordination there is 6.7. So it keeps its phase.", "energies": {"about": "The film's energy over that of its crystal under the same strain, for the area of its two faces, so it's their mean.", "surface_energy_J_per_m2": {"r²SCAN+rVV10": 1.743, "r²SCAN": 1.493, "PBEsol": 1.405, "LDA": 1.649, "one-shot HSE06": 1.351, "spread_as_percent_of_the_main_value": 22}, "the_compound's_usual_phase": "monoclinic (P2₁/c)", "the_film's_energy_over_that_phase's_crystal_meV_per_cation": {"r²SCAN+rVV10": 649.9, "r²SCAN": 585.4, "PBEsol": 552.3, "LDA": 628.0, "one-shot HSE06": 558.1}, "its_own_crystal's_part_of_that_meV_per_cation": {"r²SCAN+rVV10": 127.0, "r²SCAN": 137.5, "PBEsol": 130.8, "LDA": 133.4, "one-shot HSE06": 152.9}}, "r²SCAN+rVV10_stress": {"about": "The film's stress beyond its crystal's, as the mean of its two faces. It's positive where a face would shrink, and x is along the cell's first axis.", "surface_stress_N_per_m": {"xx": 3.0, "yy": 2.25, "xy": 0.77}, "the_crystal's_own_GPa": {"xx": 5.75, "yy": 5.2, "xy": 0.53}}, "r²SCAN+rVV10_polarisation": {"cations'_mean_shift_against_the_anions_along_x_y_and_the_normal_A": {"in_the_crystal": [0.172, -0.279, 0.0], "in_the_film's_middle": [0.175, -0.285, 0.0]}, "about_that_shift": "The film's is the crystal's, plus the mean change in each middle cation's offset from the centre of the 8 anions that are its nearest in the unstrained crystal. ", "that_shift_in_the_middle_along_the_crystal's_as_percent_of_it": 102}, "levels_eV": {"the_top's_vacuum_over_the_bottom's": {"r²SCAN+rVV10": -0.01, "r²SCAN": -0.01, "PBEsol": -0.01, "LDA": -0.01}, "about_the_edges": "Against the vacuum beside each face. The film's own edges are its last filled and first empty levels, wherever in the film they lie. The crystal's edges are those of the bulk, placed by the mean potential at the middle layers' cations, so they leave out surface states and confinement.", "the_film's_own_edges": {"r²SCAN+rVV10": {"top": {"ionisation_energy": 7.13, "electron_affinity": 3.08}, "bottom": {"ionisation_energy": 7.14, "electron_affinity": 3.08}, "gap": 4.05}, "one-shot HSE06": {"top": {"ionisation_energy": 7.89, "electron_affinity": 2.6}, "bottom": {"ionisation_energy": 7.89, "electron_affinity": 2.6}, "gap": 5.29}}, "the_crystal's_edges": {"r²SCAN+rVV10": {"top": {"ionisation_energy": 7.36, "electron_affinity": 3.21}, "bottom": {"ionisation_energy": 7.37, "electron_affinity": 3.21}, "gap": 4.16}, "one-shot HSE06": {"top": {"ionisation_energy": 8.12, "electron_affinity": 2.72}, "bottom": {"ionisation_energy": 8.13, "electron_affinity": 2.73}, "gap": 5.4}}}, "r²SCAN+rVV10_structure": {"about": "Coordinations are Hoppe's effective ones, with their weighted bond lengths. An anion's charge is Bader's, with its hydrogens'. A face's anions are those down to 1.2 Å under its outer layer of cations.", "space_group_within_0.05_A": "P1", "its_cut_leaves_two_like_faces": true, "the_crystal": {"coordination": 6.7, "bond_A": 2.138, "bader_charge_e": 2.66, "anions": ["4 O on 3 cations at 2.09 Å, -1.31 e", "4 O on 4 cations at 2.20 Å, -1.35 e"]}, "layers_of_cations_from_the_top": {"coordination": [5.3, 6.7, 6.7, 6.8, 5.3], "bond_A": [2.094, 2.136, 2.138, 2.136, 2.094], "bader_charge_e": [2.62, 2.66, 2.66, 2.66, 2.62]}, "spacings_between_them_A": [2.77, 2.796, 2.795, 2.769], "their_changes_from_the_crystal's_percent": [-0.8, 0.1, 0.1, -0.8], "each_face's_anions_and_any_foreign_ones_inside": {"top": ["3 O on 2 cations at 2.01 Å, -1.28 e", "3 O on 3 cations at 2.15 Å, -1.34 e", "2 O on 4 cations at 2.20 Å, -1.33 e"], "bottom": ["3 O on 2 cations at 2.01 Å, -1.28 e", "3 O on 3 cations at 2.15 Å, -1.34 e", "2 O on 4 cations at 2.20 Å, -1.33 e"]}, "cell_A": [[7.338, 0.0, 0.0], [3.311, 6.549, 0.0], [0.0, 0.0, 27.3]], "fractional_positions": {"O": "0.8529 0.0388 0.7428; 0.9916 0.4153 0.7347; 0.3581 0.5099 0.7312; 0.4511 0.9751 0.7277; 0.6291 0.6026 0.6844; 0.1173 0.0872 0.6807; 0.6100 0.1778 0.6736; 0.0586 0.7409 0.6723; 0.2100 0.3487 0.6379; 0.6989 0.8535 0.6292; 0.3322 0.8026 0.6230; 0.8299 0.3068 0.6227; 0.4642 0.4463 0.5839; 0.9686 0.9463 0.5816; 0.9358 0.5576 0.5711; 0.4182 0.0805 0.5688; 0.5509 0.6970 0.5336; 0.0520 0.1927 0.5315; 0.1759 0.6548 0.5198; 0.6748 0.1595 0.5195; 0.8108 0.7941 0.4814; 0.3123 0.2925 0.4792; 0.7719 0.4234 0.4681; 0.2760 0.9110 0.4669; 0.8899 0.0500 0.4310; 0.4097 0.5331 0.4292; 0.0217 0.5008 0.4183; 0.5231 0.0033 0.4164; 0.1669 0.1360 0.3772; 0.6612 0.6389 0.3771; 0.1158 0.7689 0.3708; 0.6195 0.2589 0.3623; 0.2275 0.4099 0.3276; 0.7911 0.8584 0.3266; 0.8814 0.3513 0.3195; 0.3657 0.8392 0.3155; 0.9932 0.0178 0.2725; 0.4591 0.1099 0.2689; 0.5533 0.4768 0.2654; 0.9295 0.6161 0.2572", "Hf": "0.2770 0.2954 0.7096; 0.8294 0.2828 0.7035; 0.7530 0.8769 0.7024; 0.3202 0.7763 0.7001; 0.6512 0.6146 0.6048; 0.1483 0.1205 0.6040; 0.1499 0.6314 0.6023; 0.6554 0.1315 0.5986; 0.4921 0.4701 0.5017; 0.9939 0.9662 0.5017; 0.0039 0.4736 0.4986; 0.4973 0.9779 0.4980; 0.8375 0.8129 0.4015; 0.3373 0.3185 0.3978; 0.8478 0.3211 0.3963; 0.3545 0.8165 0.3950; 0.1923 0.1485 0.3000; 0.0920 0.7153 0.2976; 0.6858 0.6391 0.2965; 0.6732 0.1917 0.2906"}}, "run_times": ["a crystal's r²SCAN+rVV10 relaxation in VASP, with steps from PET-MAD, 2 runs (12 atoms): 437 to 559 s each on 8 vCPUs (AMD EPYC).", "a search of the faces with the learned potential PET-MAD, 2 runs (60 atoms): 184 to 448 s each on 16 vCPUs (AMD EPYC).", "a film's r²SCAN+rVV10 relaxation in VASP, with steps from PET-MAD, 3 runs (60 atoms): 670 to 757 s each on 16 vCPUs (AMD EPYC).", "relaxations with the learned potential PET-MAD (60 atoms): 32 s on 8 vCPUs (AMD EPYC).", "a film's single points in VASP, in r²SCAN+rVV10, r²SCAN, PBEsol and the LDA, with Bader's charges by critic2 (60 atoms): 1,389 s on 16 vCPUs (AMD EPYC).", "a film's one-shot HSE06 single point in VASP, after one in r²SCAN+rVV10 (60 atoms): 1,329 s on 16 vCPUs (Intel Xeon).", "a crystal's single points in VASP, in r²SCAN+rVV10, r²SCAN, PBEsol and the LDA, with Bader's charges by critic2, 3 runs (12 atoms): 231 to 302 s each on 8 vCPUs (AMD EPYC).", "a crystal's one-shot HSE06 single point in VASP, after one in r²SCAN+rVV10, 4 runs (12 atoms): 135 to 239 s each on 8 vCPUs (AMD EPYC).", "a crystal's r²SCAN+rVV10 relaxation in VASP, with steps from PET-MAD (12 atoms): 473 s on 16 vCPUs (AMD EPYC).", "a crystal's single points in VASP, in r²SCAN+rVV10, r²SCAN, PBEsol and the LDA, with Bader's charges by critic2 (12 atoms): 176 s on 16 vCPUs (AMD EPYC)."]}